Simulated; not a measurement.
{"material": "Pnnm PtGe₂(010) on Fm-3m ScSb(100)", "family": "joints between two conductors", "design": {"substrate": "ScSb", "film": "PtGe2", "fit": 1}, "method": "One abrupt interface between two stoichiometric slabs in vacuum, at 0 K, with the film strained to the substrate. Indices are on the axes of each space group's standard setting. Each crystal was relaxed beforehand in r²SCAN+rVV10 in VASP. The learned potential PET-MAD ranked its faces and endings, and with D3 chose the arrangement, and but for magnetic metals and some other magnets set the film's thinning and inner displacements and each slab's far face, which DFT holds as they are. r²SCAN+rVV10 in our DFT code (PAW, 480 eV, dipole correction) relaxed up to 6 Å on each side of the interface, and the same atoms of each slab alone, for up to three pairs of endings. The values are those of the pair with the highest work of separation less the cost of its two cuts, which is the potential's less what the bare slabs gain in DFT.", "check_against_measurements": {"summary": "The works were compared with published values for 30 pairs. The 6 pairs of solid elements, whose values rest on estimated surface energies, were 0.27 J/m² off (root mean square), but the 24 of a metal on a carbide, nitride or boride, mostly measured as liquid drops and then raised by 28% (the median by which the solid metals' calculated surface energies exceed their liquids' measured surface tensions), were 1.3 J/m² too high on average, and their differences hardly beat predicting none (1.15 against 1.26 J/m²). The work functions of 41 faces, nearly all of elements, were 0.31 eV off, and 0.11 eV too low on average. Works between other compounds, and the distance, are unchecked. About a fifth of the library was added after this comparison: most of its magnets, ordered alloys and semimetals, every crystal of over 24 atoms, and those with Pr, Nd or a noble gas.", "properties": {"work of separation": {"bar": "missed, with an error in a change of 1.18 J/m², against a bar of 0.45 and 1.44 for predicting no change", "least_change_taken_as_resolved": "1.45 J/m²"}, "contact potential": {"bar": "missed, with an error in a change of 0.41 eV, against a bar of 0.30 and 0.82 for predicting no change", "least_change_taken_as_resolved": "0.45 eV"}}}, "warnings": ["Nothing tests how far the two crystals would react in time, or whether this interface could be grown. Other faces, endings or oxygen contents can give very different values."], "substrate": {"formula": "ScSb", "space_group": "Fm-3m", "lattice_lengths_A": [5.872, 5.872, 5.872], "face": "(100)", "cells_in_the_ending": 1, "outer_planes_before_relaxing": "ScSb, ScSb at 2.9 Å", "on_the_relaxed_bare_face": "each element's outermost atom lies at a depth of 0.0 Å for Sb and 0.3 Å for Sc", "bare_work_function_eV": 4.26}, "film": {"formula": "PtGe2", "space_group": "Pnnm", "lattice_lengths_A": [5.759, 6.216, 2.939], "face": "(010)", "cells_in_the_ending": 1, "outer_planes_before_relaxing": "Ge, Pt at 0.8 Å, Ge at 1.6 Å", "on_the_relaxed_bare_face": "each element's outermost atom lies at a depth of 0.0 Å for Ge and 0.8 Å for Pt", "note": "The lattice lengths are the unstrained crystal's, and the bare levels the strained film's.", "bare_work_function_eV": 4.71}, "fit": "2 cells of PtGe₂(010) on 2 of ScSb(100), with [001] along [001], in 34.5 Å² and 40 atoms; the film is strained by +2.0% and −0.1% in the plane and −0.7% along its normal", "values": {"work_of_separation_J_per_m2": 1.26, "shortest_distance_across_A": 2.81, "contact_potential_eV": 0.45}, "standard_errors": {}, "definitions": {"work_of_separation_J_per_m2": "The energy to part the interface into two relaxed slabs, with the film still strained.", "shortest_distance_across_A": "The shortest distance between an atom of the substrate and one of the film.", "contact_potential_eV": "The film's work function less the substrate's, on the bare faces that join."}, "search": ["the learned potential PET-MAD, with D3's dispersion, relaxed 32 placings, and has a work of separation of 1.45 J/m² for this one", "ScSb ends, before relaxing and in one cell of its face, in ScSb, ScSb at 2.9 Å", "PtGe₂ ends, before relaxing and in one cell of its face, in Ge, Pt at 0.8 Å, Ge at 1.6 Å"], "other_endings": [], "bonding": "shortest distance across 2.81 Å (Pt–Sb, the film's atom first); contacts within 1.17 times their covalent radii and 0.7 Å of both atoms' shortest: Pt–Sb 2.9 per nm² at 2.81 Å, Ge–Sb 5.8 per nm² at 2.84–2.85 Å, Ge–Sc 5.8 per nm² at 2.87–2.88 Å, Pt–Sc 2.9 per nm² at 2.89 Å", "structure": {"cell_A": [[4.152, 4.152, 0.0], [-4.152, 4.152, 0.0], [0.0, 0.0, 35.84]], "symbols": "Sc Sb Sc Sb Sc Sb Sc Sb Sc Sb Sc Sb Sc Sb Sc Sb Ge Pt Ge Ge Pt Ge Ge Pt Ge Ge Pt Ge Ge Pt Ge Ge Pt Ge Ge Pt Ge Ge Pt Ge", "substrate_atoms": 16, "positions_from_the_learned_potential_A": [[2.07, 2.08, 7.29], [-0.0, 0.01, 6.99], [0.0, 0.0, 10.03], [2.08, 2.08, 10.12], [2.05, 2.11, 12.97], [-4.14, 4.15, 12.94], [-0.08, 0.09, 15.77], [-1.83, 5.99, 15.88], [-2.08, 2.08, 7.29], [-0.0, 4.16, 6.99], [0.0, 4.15, 10.03], [-2.08, 2.08, 10.12], [-2.06, 2.07, 13.06], [-0.01, 4.17, 13.07], [0.21, 3.93, 16.09], [1.99, 6.31, 16.06], [-2.41, 2.43, 28.85], [-0.62, 6.87, 28.04], [-0.96, 0.98, 27.38], [0.05, 6.2, 25.77], [-1.68, 1.7, 25.05], [2.79, 3.46, 24.26], [-2.37, 2.39, 22.73], [-0.64, 6.89, 21.96], [-1.0, 1.01, 21.14], [0.08, 6.13, 19.68], [-1.7, 1.72, 18.82], [2.81, 3.4, 18.2], [-0.33, 4.51, 28.85], [-2.7, 4.79, 28.04], [1.11, 3.06, 27.38], [-2.02, 4.12, 25.77], [0.39, 3.78, 25.05], [0.71, 1.38, 24.26], [-0.32, 4.49, 22.76], [-2.72, 4.81, 21.96], [1.09, 3.08, 21.26], [-1.96, 4.1, 19.67], [0.43, 3.75, 18.94], [0.78, 1.37, 18.2]], "relaxed_positions_A": [[2.07, 2.08, 7.29], [-0.0, 0.01, 6.99], [0.0, 0.0, 10.03], [2.08, 2.08, 10.12], [2.06, 2.09, 12.97], [-4.15, 4.15, 12.95], [-0.1, 0.1, 15.82], [-1.88, 6.03, 15.85], [-2.08, 2.08, 7.29], [-0.0, 4.16, 6.99], [0.0, 4.15, 10.03], [-2.08, 2.08, 10.12], [-2.07, 2.07, 13.06], [-0.0, 4.16, 13.05], [0.18, 3.98, 16.06], [1.98, 6.33, 16.08], [-2.42, 2.44, 28.83], [-0.63, 6.88, 28.03], [-0.97, 0.99, 27.36], [0.04, 6.21, 25.76], [-1.69, 1.71, 25.03], [2.78, 3.47, 24.24], [-2.37, 2.39, 22.7], [-0.63, 6.89, 21.95], [-0.98, 1.0, 21.14], [0.11, 6.14, 19.68], [-1.65, 1.67, 18.8], [2.79, 3.37, 18.23], [-0.34, 4.52, 28.83], [-2.71, 4.8, 28.03], [1.1, 3.07, 27.36], [-2.03, 4.13, 25.76], [0.38, 3.79, 25.03], [0.7, 1.39, 24.24], [-0.32, 4.49, 22.73], [-2.72, 4.81, 21.95], [1.1, 3.07, 21.27], [-1.97, 4.06, 19.68], [0.4, 3.77, 18.93], [0.8, 1.38, 18.23]], "largest_force_eV_per_A": 0.024}, "run_times": ["structure search with the learned potential PET-MAD and D3 (40 atoms): 71 s on 16 vCPUs (Intel Xeon).", "r²SCAN+rVV10 relaxation of a slab in our DFT code, 3 runs (16 to 40 atoms): 20 to 133 s each on 16 vCPUs (AMD EPYC, Intel Xeon).", "r²SCAN+rVV10 single point of a slab in our DFT code, 3 runs (16 to 40 atoms): 19 to 55 s each on 16 vCPUs (Intel Xeon)."]}